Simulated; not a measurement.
{"formula": "CuCd2GaTe4", "space_group": "I-42m", "property": "relaxed structure and formation energy", "method": {"name": "r²SCAN+rVV10", "program": "dft", "known_error": "On compounds with a large volume per atom in our tests, it missed measured formation enthalpies by 0.06 eV per atom and volumes by 1.7% on average. Its competing phases and elements may have used one too. Put on one zero, their energies agreed within 0.13 meV per atom in nine of ten, but about one magnetic run in fifty ended in another state."}, "notes": ["A learned potential took the relaxation's first steps, and DFT finished it. No distortion of lower symmetry was looked for, except any that an order of spins or orbitals brings, so the crystal may be unstable against one.", "The values with spin–orbit coupling rest on a further run, with no atom moved. All the others leave it out.", "The hull is built from a list of measured and predicted phases of these elements, in the same method. Most of those were relaxed by a learned potential and then loosely by DFT, which in a few left the potential's cell as it was.", "In our tests the cohesive energies of 22 transition metals missed by 0.4 eV per atom on average, and a compound carries its elements' errors in proportion.", "The formation energy is relative to fcc Cu, hcp Cd, α-Ga and trigonal Te.", "Our list of phases has no other structure of this formula, so none was compared.", "The relaxed crystal is itself among the listed phases, one from the Materials Project.", "r²SCAN+rVV10 puts Cu's and Ag's filled d levels too high, so such a compound's gap is typically 0.6 to 1.1 eV too narrow, and can close.", "With spin–orbit coupling a gap in r²SCAN+rVV10 is usually too narrow, so it needn't be nearer the real one than the gap without."], "values": {"formation_energy_eV_per_atom": -0.394, "energy_above_hull_meV_per_atom": 24, "cohesive_energy_eV_per_atom": 2.87, "band_gap_eV": 0.8, "gap_is_direct": true, "least_direct_gap_eV": 0.8, "density_g_per_cm3": 5.9, "volume_Å3_per_atom": 30.58, "magnetic_order": "none", "formation_energy_with_spin_orbit_eV_per_atom": -0.386, "band_gap_with_spin_orbit_eV": 0.58, "least_direct_gap_with_spin_orbit_eV": 0.58, "dimensions_of_bonding": 3, "is_polar": false, "nearest_neighbours_Å": {"Cu–Te": 2.59, "Ga–Te": 2.65, "Cd–Te": 2.8}, "neighbours": {"Cu": "4 Te at 2.59 Å [CuTe₄ tetrahedron]", "Cd": "4 Te at 2.80 Å [CdTe₄ tetrahedron, angles 103 to 113°]", "Ga": "4 Te at 2.65 Å [GaTe₄ tetrahedron, angles 107 to 115°]", "Te": "1 Cu at 2.59 Å, 1 Ga at 2.65 Å and 2 Cd at 2.80 Å"}, "lowest_mixture_of_other_formulas": [{"formula": "CdTe", "space_group": "F-43m", "share_of_atoms": 0.5, "formation_energy_eV_per_atom": -0.517, "structure_is_from": "the Materials Project"}, {"formula": "CuGaTe2", "space_group": "I-42d", "share_of_atoms": 0.5, "formation_energy_eV_per_atom": -0.32, "structure_is_from": "the Materials Project"}], "energy_above_that_mixture_meV_per_atom": 24}, "structure": {"cell": {"a": 6.217, "c": 12.656}, "sites": [["Cu", "2a", 0, 0, 0], ["Cd", "4d", 0, 0.5, 0.25], ["Ga", "2b", 0, 0, 0.5], ["Te", "8i", 0.246, 0.246, 0.1125]], "relaxed_in": "r²SCAN+rVV10", "before_relaxation": {"source": "a calculated one from the Materials Project", "space_group": "I-42m", "cell": {"a": 6.339, "c": 12.713}, "sites": [["Cu", "2a", 0, 0, 0], ["Cd", "4d", 0, 0.5, 0.25], ["Ga", "2b", 0, 0, 0.5], ["Te", "8i", 0.2466, 0.2466, 0.1117]]}}, "notes_on_the_results": {"notes": ["Through its 4 Te, Cu shares corners with 8 Cd and 4 Ga. Through its 4 Te, Cd shares corners with 4 Cu, 4 Cd (Cd–Te–Cd 103°) and 4 Ga. Through its 4 Te, Ga shares corners with 4 Cu and 8 Cd.", "No moments survive from a start with parallel spins.", "The band gap is direct, at Γ."]}, "run_times": {"relaxation_and_ground_state": ["r²SCAN+rVV10 single point, 3 runs (8 atoms): from 13 s (75 k-points) to 17 s (147 k-points) on 4 vCPUs (Intel Xeon), summing to 46 s.", "r²SCAN+rVV10 single point (8 atoms, 6×6×6 k-mesh): 15 s on 16 vCPUs (Intel Xeon).", "r²SCAN+rVV10 relaxation (8 atoms, 75 k-points, 5 steps): 13 s on 4 vCPUs (AMD EPYC 9R45).", "r²SCAN+rVV10 single point with band energies, 2 runs (8 atoms, 5×5×5 k-mesh): 13 s (bands at 3 k-points) and 24 s (bands at 61 k-points) on 4 vCPUs.", "r²SCAN+rVV10+SOC single point with band energies (8 atoms, 75 k-points, bands at 9 k-points): 55 s on 4 vCPUs (Intel Xeon 6975P-C).", "r²SCAN+rVV10+SOC single point with band energies (8 atoms, 75 k-points, with a search for the band edges over many further k-points): 12 s on 16 vCPUs (AMD EPYC).", "Together these used 17 vCPU-minutes."]}}